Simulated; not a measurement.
{"formula": "C12H15FN2O4", "space_group": "C2", "property": "refractive index and optical absorption", "method": {"name": "r²SCAN+rVV10 by independent particles, moved to HSE06's gap, without excitons, local fields, phonons or spin–orbit coupling", "program": "dft", "known_error": "In our tests on three crystals of molecules or rare-gas atoms the refractive index was 6 to 9% too high, partly because their relaxed cells are denser than the measured ones."}, "notes": ["Local fields, which are strong in a molecule or a molecular ion, would lower the index most along its bonds, and can halve the birefringence, though they hardly changed a carbonate's.", "The onsets rest on HSE06's gap, which is too narrow in such crystals, and leave out excitons, which lower a real edge and so take back much of that error, or reverse it. In our two tests, that gap lay 0.3 and 0.4 eV above the measured edge of absorption.", "Coordinates of k are in the reciprocal axes of the conventional cell.", "The remaining notes are on the crystal's structure and ground state.", "In a crystal of molecules, the gap in r²SCAN+rVV10 was typically 35 to 45% narrower than by G₀W₀ in our tests."], "structure": {"cell": {"a": 19.921, "b": 8.346, "c": 6.781, "beta": 97.27}, "sites": [["C", "4c", 0.0029, 0, 0.2697], ["C", "4c", 0.0376, 0.7109, 0.2421], ["C", "4c", 0.0542, 0.8843, 0.2365], ["C", "4c", 0.0882, 0.2124, 0.2664], ["C", "4c", 0.1166, 0.9392, 0.2128], ["C", "4c", 0.1219, 0.4059, 0.7765], ["C", "4c", 0.1526, 0.5726, 0.8197], ["C", "4c", 0.1766, 0.6507, 0.6359], ["C", "4c", 0.2074, 0.5631, 0.9922], ["C", "4c", 0.2038, 0.1491, 0.2087], ["C", "4c", 0.2276, 0.092, 0.0199], ["C", "4c", 0.2477, 0.5959, 0.6128], ["H", "4c", 0.0108, 0.6846, 0.8453], ["H", "4c", 0.0102, 0.246, 0.6938], ["H", "4c", 0.0326, 0.673, 0.3938], ["H", "4c", 0.0707, 0.4113, 0.5095], ["H", "4c", 0.0764, 0.6368, 0.1883], ["H", "4c", 0.1104, 0.3536, 0.9162], ["H", "4c", 0.1115, 0.6486, 0.8609], ["H", "4c", 0.1337, 0.8592, 0.6674], ["H", "4c", 0.1435, 0.6139, 0.5019], ["H", "4c", 0.1574, 0.859, 0.1859], ["H", "4c", 0.1581, 0.3274, 0.7153], ["H", "4c", 0.1924, 0.5277, 0.1344], ["H", "4c", 0.19, 0.0798, 0.8902], ["H", "4c", 0.2024, 0.2797, 0.2105], ["H", "4c", 0.2495, 0.4661, 0.5908], ["O", "4c", 0.0562, 0.9691, 0.7077], ["O", "4c", 0.0598, 0.4122, 0.6465], ["O", "4c", 0.1033, 0.3553, 0.2918], ["O", "4c", 0.1787, 0.82, 0.6515], ["N", "4c", 0.0241, 0.1584, 0.2762], ["N", "4c", 0.134, 0.0981, 0.2246], ["F", "4c", 0.2324, 0.1661, 0.5585]], "relaxed_in": "r²SCAN+rVV10", "starting_structure": "a measured one from the Crystallography Open Database"}, "values": {"refractive_index_at_long_wavelengths": 1.7, "electronic_permittivity": 2.9, "refractive_index_at_589_nm": 1.73, "refractive_index_at_589_nm_by_polarisation": {"nearly perpendicular to the ab plane": 1.57, "along b": 1.73, "at 7° from a": 1.89}, "birefringence_at_long_wavelengths": 0.27, "birefringence_at_589_nm": 0.31, "abbe_number": 29, "onset_of_direct_absorption_at_1_per_μm_eV": 4.42, "onset_above_band_gap_eV": 0.0, "onset_of_direct_absorption_at_10_per_μm_eV": 4.43, "direct_absorption_at_589_nm_per_μm": 0, "efficiency_of_an_ideal_solar_cell_0.5_μm_thick_by_direct_absorption_percent": 0.0}, "ground_state": {"method": "r²SCAN+rVV10", "program": "dft", "energy_above_hull_meV_per_atom": 212, "magnetic_order": "none"}, "notes_on_the_results": {"notes": ["Every transition is moved up by 0.87 eV, which makes the least direct gap 4.42 eV, as in HSE06. That is also its band gap.", "The transition across r²SCAN+rVV10's least direct gap, at the zone-boundary point k = (0, 0, 0.5), is weak: its Kane energy 2|p|²/m is 0.90 eV, as a mean over polarisations. The first transition at that point whose mean Kane energy is 1 eV or more lies 1.29 eV higher. But absorption is strong just above that gap, so the transition across the least direct gap doesn't describe the edge.", "Some polarisation reaches 1 per μm at 4.42 eV, and at 4.59 eV all of them do, a spread of 0.17 eV. The first polarisation lies along a and the last perpendicular to the ab plane, 86° apart.", "Up to 11 eV, the mean ε₂, smoothed by 0.1 eV, has 6 peaks, of which the lowest in energy and the most prominent are 1.8 at 4.5 eV, 1.5 at 5.0 eV, 2.1 at 6.4 eV and 1.9 at 7.4 eV."]}, "run_times": {"this_property": ["HSE06 single point with band energies (68 atoms, 15 k-points, bands at 5 k-points): 28 s on 16 vCPUs (AMD EPYC).", "r²SCAN+rVV10 single point with independent-particle optics (68 atoms, 32 k-points, 252 bands, k·p interpolation between the k-points): 66 s on 16 vCPUs (Intel Xeon).", "r²SCAN+rVV10 single point with independent-particle optics (68 atoms, 32 k-points, 1 k-point for the optics, 97 empty bands): 57 s on 16 vCPUs (Intel Xeon).", "Together these used 40 vCPU-minutes."]}}